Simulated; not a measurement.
{"film": "CoAl", "face": "CoAl(110)", "precursor": "Co(tmeda)Cl2", "co_reactants": ["Al(CH3CH(CH2)CH3)3"], "abbreviations": {"CH3CH(CH2)CH3": "isobutyl, C4H9", "tmeda": "tetramethylethylenediamine, C6H16N2"}, "about": "A calculated cycle of thermal atomic layer deposition (ALD), in growth on one face of the film itself, so it says nothing of nucleation on another material. Its values are calculated, and use a measurement only where they say so. The precursor and the process may never have been tried, and volatility wasn't calculated. * marks an adsorbed species, (g) a gas and (s) a solid. Formulas show which atoms are joined, and no multiple bonds.", "caveat": "In rev-vdW-DF2's tests of this slab with Cl, CO and an adatom, a finer k-mesh than the energies' moved an energy of adsorption by up to 0.02 eV (0.8%), a wider cell (where the site was the same) by 0.006 eV (0.3%), and more held layers by 0.04 eV (1.9%), where the percentages are of those energies' mean size. The clean slab has no moment in rev-vdW-DF2, but r²SCAN+rVV10 has a magnetic state that is 41 meV an atom lower, which isn't used.", "series": ["Thermal ALD on CoAl(110) with Al(CH3CH(CH2)CH3)3, in which the metal's precursor changes", "Thermal ALD on CoAl(110) from Co(tmeda)Cl2, in which the co-reactant changes", "Thermal ALD from Co(tmeda)Cl2 and Al(CH3CH(CH2)CH3)3, in which the film or its face changes"], "conditions": "Co(tmeda)Cl2 at 10 Pa for 2 s, then Al(CH3CH(CH2)CH3)3 at 100 Pa for 10 s, each followed by 5 s in vacuum.", "method": {"slab": "The slab was cut from the crystal at rev-vdW-DF2's lattice (a = 2.839 Å), and is 6.2 Å thick, with its lowest 50% of atoms held and Al and Co outermost. It's the face that NiAl and RhAl have lowest in rev-vdW-DF2, and its surface energy is 5% above that of CoAl's own lowest, (210), at the middle of the film's range of chemical potentials.", "dft": "Plane-wave PAW DFT in our DFT code. Each adsorbed fragment and each step was calculated alone on a slab about 11 to 14 Å wide. Learned potentials proposed poses and paths, and rev-vdW-DF2 gave the structures and the adsorbates' harmonic vibrations. r²SCAN+rVV10, optB88-vdW and RPBE are single points on those. optB88-vdW is close kin to rev-vdW-DF2, so their agreement shows little. RPBE has no dispersion, and can leave a molecule unbound on those structures, which acts as a false barrier to its landing, so its kinetics means little for bulky precursors. r²SCAN+rVV10 would make this slab a magnet, so for states with a moment it ran without spin, and rev-vdW-DF2's change with spin was added. ", "network": "The steps were listed by rule: the loss of each ligand, the scissions of small fragments, chosen transfers of H and of ligands, and the ways to volatile products. A step outside that list may be faster. A metal complex or silane that any of our cycles doses is taken only in the pose in which it lands, even where a step makes it on the face. Some have a form that is lower by 0.2 to about 2 eV, so such a step can be far too slow. A larger ligand breaks down only by the one or two routes that a rough search with the learned potential PET-MAD found easiest, and takes H in one order. That choice matters: for one Ru precursor, adding other cycles' carbon fragments cut the growth 7 to 600 times, and the precursor's own deposition thousands of times. The co-reactant by itself runs on all this cycle's steps, which depend on the precursor's ligands, so its own deposit, and whether growth counts as self-limited, can differ greatly between cycles on one face.", "rates": "Harmonic transition-state theory, on the adsorbates' own modes less a saddle's lowest, with those under 50 cm⁻¹ raised to that, and ideal gases with their full entropy. There's no tunnelling, and equivalent paths count once. Diffusion and a molecule's landing in its adsorbed state are assumed to have no barrier. An atom joins or leaves a solid, with no barrier, as a bare adatom. On a flat face a lone one usually lies well above the solid, so the last ligand may leave more easily at a real step or island. A metal atom can also do so with one of the face's O, as at a kink, and in a further run with one halogen. Either can give etching, which may or may not be real. Where DFT's layers of a compound film's own elements, or of Al or Zn, gather into islands, atoms also pass straight between those and the solids, which can speed etching as well as growth, though a step's values are a lone adatom's. Other atoms first have to leave theirs.", "simulation": "Our own mean-field rate equations, with 15 sites a nm² and nothing fitted to measurements, ran from the clean face for up to 100 cycles. Residues can go on building up for thousands, so even a growth that isn't marked as still changing may later fall, or stop. By-products never return, one with a metal, Si or B but no C or H leaves no faster than its vapour pressure in that functional allows (where it isn't also a reactant, and the calculated solids and 100 Pa of O2 can make it up; RPBE's is often many powers of ten above the others', and can give false etching), and the face keeps its structure. In a cycle, residues stay on top and block the face, and a solid that their chemical potentials favour is only noted. The precursor was also run by itself, on the steps that all its cycles on this face share, and once more with its metal's carbides, nitrides, oxides and phosphides free to grow and one atomic layer of the film within reach. Any carbon of its own can also become graphite, with no barrier, in a third such run, and in no other. In those three its own O, and its N except on a nitride, are crowded as its other fragments are. No other solid has a surface of its own, so the model can miss the growth of an oxide that ends a real window. The cycles ended sooner only where they repeated exactly, or were very slow to integrate. Any others are marked as still changing if their deposit varied by over 5% plus 0.005 atoms a nm² in the last 30, unless they swing. A swing's mean can depend on the time steps. The metal and each calculated compound of the film's two elements can grow, with no barrier to nucleation or to mixing, though a bare metal atom reaches a compound only through its pure solid, and one atomic layer of the earlier film can react in each cycle, or in the whole of a reactant's run by itself. Many windows rest on that depth. Bare foreign adatoms that are under 1e-20 a site name no solid, unless the face also holds islands of them, or bare carbon chains.", "crowding": "A fragment's binding weakens as in DFT's layers of it, or of one with the same two or more atoms other than H, and steeply beyond the densest, which a small cell can make too sharp for a large ligand. Any other, and NH3, is raised by the layer's spreading pressure times its van der Waals footprint, and if it's volatile by at most its binding. Any attraction in DFT's layers is left out, unless single atoms gather into islands. A gas with a calculated vapour pressure counts as volatile above 1e-4 Pa, a sharp switch that can itself start or stop the growth. Only this cycle's own layers lend their curves, so another cycle on this face may crowd the same fragment differently. A molecule that may lie on top of the layer takes almost no room, so one that evaporates slowly can pile up past a layer. A metal complex's saddle is raised as its reactants are, and any other by the mean of its two sides. There are no hydrogen bonds between unlike species, so NH3 and H2O are hindered too much. In 5678 of our rev-vdW-DF2 calculations of a fragment or a saddle in a layer of another, made after this rule was chosen, the mean rise was 0.52 eV, and 0.80 eV by this rule, whose mean error was 0.50 eV (77% of the rises' mean size). 40% of those layers were of O, CO, Cl or F, and 75% on pure metals. A full layer can jam, since a step's products need their whole size in it, which can give a false lack of growth. Growth can be very sensitive to those sizes: making one residue 7% smaller cut one cycle's a hundredfold, and giving fragments that differ only in H their own sizes, in place of one, moved some onsets by over 200 K, in several functionals alike. The model also assumes that H crowds only H, that bare metal atoms crowd only each other, that a co-reactant's own O, N, halogen, Si, B, Al or Zn species crowd only each other (but for O beside a halide or oxide precursor), and that all the rest crowd each other. In DFT's layers those groups do crowd each other. The assumption stands in for a real layer's defects and for reactions on top of it, so the groups' amounts can add up to more than a real face holds. One further run has a single group. Where a layer was calculated in two cells, and its lone fragment binds more strongly in the wider one than in the narrower, that gain is left out, as is any smaller repulsion."}, "checks_against_measurements": ["This model missed our pass mark against published processes (70% of each outcome right, and temperatures within 50 K, better than guessing their median and 75% in order). So did an earlier version, whose cases guided its changes. It ran at its own doses, on flat faces, and is fitted to no case, but wasn't built blind to any. Growth counted, self-limited or not, at any temperature that the paper tried, unless one foreign solid stayed favoured. The figures are rev-vdW-DF2's. Its new cases are too few for a pass. Of 6 processes that grew the metal, it grew it in 3, but all of those are just old cases with one more dose. In 6 that grew an oxide or a nitride, it grew no metal, but nothing else either. For 7 precursors, its temperatures of decomposition were a mean 219 K from the published ones (42% of the absolute temperature; +162 K with its sign), or 120 K (23%; +40 K) if their carbon can become graphite, against 85 K for guessing their median. Many of the published ones are only upper bounds, and one is disputed. On the old cases, which are no test of the changes, it grew the metal in 19 of the 24 that did (RPBE in 4, and rev-vdW-DF2 in 2 if every adsorbate crowds every other), and wrongly in 3 of the 11 that didn't. It was off by 78 K (16%; +58 K) in 18 lowest reported temperatures of growth, against 47 K for guessing, and by 267 K (50%; +255 K) in 8 of decomposition, or 126 K (24%; +37 K) with graphite, against 86 K. Temperatures outside 50 to 650 °C count as those ends, and without graphite 9 of the 15 precursors didn't decompose below 650 °C. Most of the processes that grew the metal burn the ligands of Ru, Rh or Ir, and none confirms the model's growth from a chloride, or of a silicide or an aluminide.", "Against the tabulated enthalpies of 26 whole reactions of 12 precursors (halides, carbonyls and RuO₄), for each molecule of precursor, the mean absolute error was 1.57 eV (47% of the mean size) in rev-vdW-DF2, 1.59 (47%) in r²SCAN+rVV10, 1.94 (57%) in optB88-vdW and 1.76 (52%) in RPBE. Every one was too far uphill in every method, so the methods' spread doesn't show this error. VASP repeated three of them in all but RPBE, and was a further 0.05 to 0.36 eV uphill (2% to 13% of the error). In rev-vdW-DF2, 93 differences between them of over 0.3 eV (5.1 on average) were 15% off, and 95% had the right sign. So rev-vdW-DF2 missed our pass mark (0.5 eV and 15%). For 3 that burn two precursors' ligands, the mean absolute error was 5.53 eV (8.9% of the mean size) in rev-vdW-DF2, 4.46 (7.1%) in r²SCAN+rVV10, 5.67 (9.1%) in optB88-vdW and 4.88 (7.8%) in RPBE. So rev-vdW-DF2 missed our pass mark (the same).", "Against 15 barriers of small molecules on Ru, Rh, Ir and NiAl, derived from measurements (three are those of functionals that match molecular beams, one of them RPBE), the mean absolute error was 0.41 eV (46% of the mean size) in rev-vdW-DF2, 0.50 (55%) in r²SCAN+rVV10, 0.35 (39%) in optB88-vdW and 0.16 (18%) in RPBE. On average rev-vdW-DF2 put the 7 from the gas 0.56 eV (77%) too low, the 5 splittings on the surface 0.29 eV (31%) too low and the 3 recombinations 0.28 eV (22%) too high. In rev-vdW-DF2, 29 differences between them of over 0.2 eV (0.87 on average) were 58% off, and 86% had the right sign. So rev-vdW-DF2 missed our pass mark (0.2 eV and 25%, with differences under 50% off and 85% right in sign). RPBE met it. Trends between faces are barely tested. No measured case had a halogen, a precursor or a large ligand, or was on Mo or a silicide.", "Against 9 binding energies of H, O and small molecules on Ru, Rh and Ir, derived from measurements, the mean absolute error was 0.33 eV (29% of the mean size) in rev-vdW-DF2, 0.49 (43%) in r²SCAN+rVV10, 0.33 (29%) in optB88-vdW and 0.29 (25%) in RPBE. In rev-vdW-DF2, all of them were too strong. RPBE's error is mostly that of NH₃ and two alkanes, which it binds too weakly or not at all. In rev-vdW-DF2, 7 differences between them of over 0.2 eV (0.61 on average) were 25% off, and 100% had the right sign. So rev-vdW-DF2 missed our pass mark (0.2 eV and 25%, with differences under 50% off and 85% right in sign). Trends between faces are barely tested. No measured case had a halogen, a precursor or a large ligand, or was on Mo or a compound."], "this_network": {"fragments": 123, "steps": {"with a saddle": 153, "with no saddle on their lowest proposed path": 12, "with an estimated top": 7, "dropped, since a fragment of theirs falls apart by itself": 1}, "layers": 17}, "how_steps_are_given": "Each functional's list is the reaction energy and the barrier (electronic, in eV), and log10 of the rate constant per second at 200, 300 and 400 °C. All are for the bare face, and count from reactants that lie apart, so crowding changes them. A rate is the constant times each reactant's coverage, and a landing's is for one site at its dose's pressure. The bonds and the prefactor are rev-vdW-DF2's, and the prefactor goes with the electronic barrier at 300 °C. The lists of fastest steps rank only scissions, chosen transfers and desorption, and not additions or most other reverse steps, which may be faster.", "cycle": {"simulation": "rev-vdW-DF2's at 400 °C", "outcome": "no growth of CoAl, with solid C favoured", "route": "A closed route for one unit of film, which doesn't run at any useful rate. It's pieced together from the commonest steps in any of that simulation's cycles, with a preference for taking up a co-reactant and for ordinary by-products.", "net": {"reaction": "5/3 Al(CH3CH(CH2)CH3)3(g) + Co(tmeda)Cl2(g) → CoAl(s) + 2/3 AlCl3(g) + tmeda(g) + 5 CH3C(CH2)CH3(g) + 5/2 H2(g)", "electronic energy, and free energy at 200, 300 and 400 °C with each gas at 1 bar, in eV": {"rev-vdW-DF2": [0.84, -4.46, -5.39, -6.33], "r²SCAN+rVV10": [2.22, -3.09, -4.02, -4.96], "optB88-vdW": [1.19, -4.12, -5.05, -5.99], "RPBE": [-5.56, -6.49, -7.43]}, "by_other_methods": {"about": "Enthalpy at 298 K, partly from measurement. The gases and the solid's free atoms are in each method, in Gaussians, with rev-vdW-DF2's vibrations. The atoms condense by their elements' measured enthalpies of sublimation (CRC Handbook, 2000), and a compound forms from its elements in rev-vdW-DF2. It has no spin–orbit coupling, whose lowering of a heavy atom would put deposition further downhill. No rate or simulation uses it. Against the tabulated enthalpies of 12 reductions of gaseous halides and oxides by H₂, the mean absolute error was 0.46 eV (20% of the mean size) in ωB97M-V, 0.55 (23%) in ωB97M(2) and 0.35 (15%) in CCSD(T). So ωB97M-V missed our pass mark (0.5 eV and 15%). On the 26 reactions by which the slabs' methods were checked, the mean absolute error was 0.72 eV (21% of the mean size) in ωB97M-V, 0.85 (25%) in ωB97M(2) and 0.32 (9.4%) in CCSD(T). On the 3 that burn ligands, the mean absolute error was 1.68 eV (2.7% of the mean size) in ωB97M-V, 1.68 (2.7%) in ωB97M(2) and 0.32 (2.1%) in CCSD(T) (on the 1 that gave a value). No scored case had Rh or Ir. The double hybrid ωB97M(2) can break down on Ni and Co complexes: it gives 4.0 eV for Ni(CO)4 → Ni + 4 CO, over twice CCSD(T)'s 1.9. No scored case had Co.", "enthalpy_at_25_°C_eV": {"ωB97M-V": 1.5, "ωB97M(2)": 1.69}}}, "doses": [{"dose": "Co(tmeda)Cl2", "sum": "2/3 CoAl(s) + Co(tmeda)Cl2(g) → 5/3 Co(s) + 2/3 AlCl3(g) + tmeda(g)", "steps": [{"step": "Co(tmeda)Cl2(g) → Co(tmeda)Cl2*", "rev-vdW-DF2": [-2.05, 0.0, 3.7, 3.7, 3.6], "r²SCAN+rVV10": [0.0, 3.7, 3.7, 3.6], "optB88-vdW": [-2.04, 0.0, 3.7, 3.7, 3.6], "RPBE": [-0.16, 0.0, -1.1, -1.3, -1.3]}, {"step": "Co(tmeda)Cl2* → Co(tmeda)Cl* + Cl*", "rev-vdW-DF2": [-0.96, 0.02, 12.3, 12.3, 12.3], "r²SCAN+rVV10": [0.0, 12.7, 12.6, 12.6], "optB88-vdW": [-0.93, 0.02, 12.2, 12.3, 12.3], "RPBE": [-0.85, 0.04, 12.1, 12.1, 12.2], "bonds_at_the_saddle": "Co–Cl 2.83 Å", "log10_prefactor": 12.5}, {"step": "Co(tmeda)Cl* → Co(tmeda)* + Cl*", "rev-vdW-DF2": [0.04, 12.3, 12.4, 12.5], "r²SCAN+rVV10": [11.4, 11.6, 11.8], "optB88-vdW": [-0.66, 0.04, 12.4, 12.5, 12.5], "RPBE": [-0.79, 0.0, 12.8, 12.8, 12.8], "bonds_at_the_saddle": "Co–Cl 2.93 Å", "log10_prefactor": 12.8}, {"step": "Co(tmeda)* → Co* + tmeda*", "note": "Its lowest proposed path had no saddle. Any further barrier is the height of a pose on that path over the lowest one.", "rev-vdW-DF2": [0.85, 1.46, -1.7, 1.0, 2.9], "r²SCAN+rVV10": [1.23, 1.72, -4.5, -1.3, 1.0], "optB88-vdW": [0.84, 1.45, -1.7, 1.1, 3.0], "RPBE": [1.17, 1.54, -2.6, 0.3, 2.3], "log10_prefactor": 13.8}, {"step": "tmeda* → tmeda(g)", "rev-vdW-DF2": [1.36, 1.36, 5.2, 7.5, 9.1], "r²SCAN+rVV10": [1.4, 1.4, 4.7, 7.1, 8.8], "optB88-vdW": [1.49, 1.49, 3.8, 6.4, 8.1], "RPBE": [0.0, 13.0, 13.1, 13.1], "log10_prefactor": 19.4}, {"step": "Co* → Co(s)", "note": "r²SCAN+rVV10's energy is left out, since the adatom's borrowed change with spin wouldn't cancel against the solid's own. That functional's simulation still uses it.", "reaction_energy_eV": {"rev-vdW-DF2": -0.96, "optB88-vdW": -0.91, "RPBE": -0.7}}, {"step": "CoAl(s) → Co(s) + Al*", "times": "2/3", "reaction_energy_eV": {"rev-vdW-DF2": 0.65, "r²SCAN+rVV10": 0.53, "optB88-vdW": 0.62, "RPBE": 0.77}}, {"step": "Al* + Cl* → AlCl*", "times": "2/3", "rev-vdW-DF2": [-0.5, 0.47, 8.1, 9.0, 9.6], "r²SCAN+rVV10": [-0.5, 0.58, 6.9, 8.0, 8.8], "optB88-vdW": [-0.57, 0.42, 8.6, 9.4, 9.9], "RPBE": [-0.92, 0.36, 9.2, 9.9, 10.4], "bonds_at_the_saddle": "Al–Cl 2.60 Å", "log10_prefactor": 13.1}, {"step": "AlCl* + Cl* → AlCl2*", "times": "2/3", "rev-vdW-DF2": [0.33, 0.52, 7.3, 8.3, 9.0], "r²SCAN+rVV10": [0.38, 0.6, 6.4, 7.6, 8.3], "optB88-vdW": [0.27, 0.48, 7.8, 8.7, 9.3], "RPBE": [0.22, 0.45, 8.1, 8.9, 9.5], "bonds_at_the_saddle": "Al–Cl 2.54 Å", "log10_prefactor": 12.9}, {"step": "AlCl2* + Cl* → AlCl3*, with no saddle by assumption", "times": "2/3", "note": "Many starts of AlCl3* fell apart as they relaxed on the learned potential PET-MAD, so the simulation lets it split and rejoin with no saddle, beside any path that has one. DFT didn't test that.", "reaction_energy_eV": {"rev-vdW-DF2": 0.4, "r²SCAN+rVV10": 0.63, "optB88-vdW": 0.3, "RPBE": 0.29}}, {"step": "AlCl3* → AlCl3(g)", "times": "2/3", "rev-vdW-DF2": [1.95, 1.95, -3.9, -0.4, 2.0], "r²SCAN+rVV10": [2.07, 2.07, -5.1, -1.5, 1.1], "optB88-vdW": [1.96, 1.96, -4.0, -0.5, 1.9], "RPBE": [0.97, 0.97, 6.6, 8.2, 9.3], "log10_prefactor": 16.7}]}, {"dose": "Al(CH3CH(CH2)CH3)3", "sum": "5/3 Co(s) + 5/3 Al(CH3CH(CH2)CH3)3(g) → 5/3 CoAl(s) + 5 CH3C(CH2)CH3(g) + 5/2 H2(g)", "steps": [{"step": "Al(CH3CH(CH2)CH3)3(g) → Al(CH3CH(CH2)CH3)3*", "times": "5/3", "rev-vdW-DF2": [-1.84, 0.0, 4.8, 4.7, 4.7], "r²SCAN+rVV10": [-2.13, 0.0, 4.8, 4.7, 4.7], "optB88-vdW": [-1.87, 0.0, 4.8, 4.7, 4.7], "RPBE": [0.48, 0.48, -6.2, -5.3, -4.7]}, {"step": "Al(CH3CH(CH2)CH3)3* → Al(CH3CH(CH2)CH3)2* + CH3CH(CH2)CH3*", "times": "5/3", "note": "Its lowest proposed path had no saddle. Any further barrier is the height of a pose on that path over the lowest one.", "rev-vdW-DF2": [-0.83, 0.0, 13.0, 13.1, 13.1], "r²SCAN+rVV10": [-0.94, 0.0, 13.0, 13.1, 13.1], "optB88-vdW": [-0.76, 0.0, 13.0, 13.1, 13.1], "RPBE": [-0.82, 0.0, 12.9, 12.9, 12.8], "log10_prefactor": 13.1}, {"step": "Al(CH3CH(CH2)CH3)2* → Al(CH3CH(CH2)CH3)* + CH3CH(CH2)CH3*", "times": "5/3", "rev-vdW-DF2": [-0.32, 0.22, 10.0, 10.6, 10.9], "r²SCAN+rVV10": [0.24, 9.8, 10.4, 10.8], "optB88-vdW": [0.32, 9.0, 9.7, 10.2], "RPBE": [-0.63, 0.02, 12.2, 12.4, 12.4], "bonds_at_the_saddle": "Al–C 2.47 Å", "log10_prefactor": 12.5}, {"step": "CH3CH(CH2)CH3* → CH3C(CH2)CH3* + H*", "times": "5", "rev-vdW-DF2": [-0.64, 0.17, 11.3, 11.4, 11.5], "r²SCAN+rVV10": [0.14, 11.6, 11.7, 11.7], "optB88-vdW": [-0.54, 10.3, 10.6, 10.8], "RPBE": [-0.38, 0.39, 8.9, 9.4, 9.8], "bonds_at_the_saddle": "C–H 1.47 Å", "log10_prefactor": 12.9}, {"step": "CH3C(CH2)CH3* → CH3C(CH2)CH3(g)", "times": "5", "rev-vdW-DF2": [1.22, 1.22, 5.2, 7.4, 8.9], "r²SCAN+rVV10": [1.47, 1.47, 2.5, 5.2, 7.1], "optB88-vdW": [1.1, 1.1, 6.4, 8.4, 9.8], "RPBE": [0.08, 0.08, 13.0, 13.1, 13.1], "log10_prefactor": 18.1}, {"step": "2 H* → H2*, with no saddle by assumption", "times": "5/2", "note": "Many starts of H2* fell apart as they relaxed on the learned potential PET-MAD, so the simulation lets it split and rejoin with no saddle, beside any path that has one. DFT didn't test that.", "reaction_energy_eV": {"rev-vdW-DF2": 1.43, "r²SCAN+rVV10": 1.67, "optB88-vdW": 1.3, "RPBE": 1.2}}, {"step": "H2* → H2(g)", "times": "5/2", "rev-vdW-DF2": [0.04, 0.04, 11.6, 11.5, 11.4], "r²SCAN+rVV10": [0.04, 0.04, 11.7, 11.6, 11.5], "optB88-vdW": [0.05, 0.05, 11.5, 11.4, 11.3], "RPBE": [0.0, 0.0, 12.1, 11.9, 11.8], "log10_prefactor": 11.9}, {"step": "Al(CH3CH(CH2)CH3)Cl* → AlCl* + CH3CH(CH2)CH3*", "times": "5/3", "rev-vdW-DF2": [-0.19, 0.42, 7.9, 8.6, 9.1], "r²SCAN+rVV10": [-0.28, 0.42, 7.9, 8.6, 9.1], "optB88-vdW": [-0.05, 0.5, 7.1, 8.0, 8.6], "RPBE": [-0.06, 0.57, 6.3, 7.3, 8.0], "bonds_at_the_saddle": "Al–C 2.43 Å", "log10_prefactor": 12.3}, {"step": "AlCl* → Al* + Cl*", "times": "5/3", "rev-vdW-DF2": [0.5, 0.98, 2.1, 3.9, 5.1], "r²SCAN+rVV10": [0.5, 1.08, 0.9, 2.9, 4.3], "optB88-vdW": [0.57, 1.0, 1.8, 3.7, 5.0], "RPBE": [0.92, 1.28, -1.2, 1.2, 2.8], "bonds_at_the_saddle": "Al–Cl 2.60 Å", "log10_prefactor": 12.4}, {"step": "Al(CH3CH(CH2)CH3)* + Cl* → Al(CH3CH(CH2)CH3)Cl*", "times": "5/3", "rev-vdW-DF2": [0.22, 0.39, 8.4, 9.1, 9.6], "r²SCAN+rVV10": [0.28, 0.45, 7.7, 8.5, 9.1], "optB88-vdW": [0.16, 0.35, 8.8, 9.5, 9.9], "RPBE": [0.24, 0.42, 8.1, 8.9, 9.4], "bonds_at_the_saddle": "Al–Cl 2.59 Å", "log10_prefactor": 12.5}, {"step": "Co(s) + Al* → CoAl(s)", "times": "5/3", "reaction_energy_eV": {"rev-vdW-DF2": -0.65, "r²SCAN+rVV10": -0.53, "optB88-vdW": -0.62, "RPBE": -0.77}}]}]}, "competing_reactions": {"fastest_steps_of_each_reactant_and_ligand": {"Co(tmeda)Cl2*": [{"step": "Co(tmeda)Cl2* + Al(CH3CH(CH2)CH3)2* → Al(CH3CH(CH2)CH3)2Cl* + Co(tmeda)Cl*", "note": "Its lowest proposed path had no saddle. Any further barrier is the height of a pose on that path over the lowest one.", "rev-vdW-DF2": [-0.66, 0.0, 13.0, 13.1, 13.1], "r²SCAN+rVV10": [-0.7, 0.0, 13.0, 13.1, 13.1], "optB88-vdW": [-0.64, 0.0, 13.0, 13.1, 13.1], "RPBE": [-0.7, 0.0, 12.3, 12.2, 12.2], "log10_prefactor": 13.1}, {"step": "Co(tmeda)Cl2* → Co(tmeda)Cl* + Cl*", "values": "as above"}, {"step": "Al(CH3CH(CH2)CH3)3* + Co(tmeda)Cl2* → Al(CH3CH(CH2)CH3)3Cl* + Co(tmeda)Cl*", "note": "Its top isn't a converged saddle, but is held where a learned potential's was.", "rev-vdW-DF2": [-0.41, 0.0, 8.9, 8.9, 8.9], "r²SCAN+rVV10": [0.0, 10.0, 9.8, 9.7], "optB88-vdW": [-0.57, 0.0, 8.3, 8.4, 8.5], "RPBE": [-0.52, 1.02, -2.8, -0.7, 0.7], "log10_prefactor": 8.9}, {"step": "Co(tmeda)Cl2* → Co(tmeda)Cl2(g)", "rev-vdW-DF2": [2.05, 2.05, -2.2, 1.5, 4.0], "r²SCAN+rVV10": [5.5, 7.8, 9.4], "optB88-vdW": [2.04, 2.04, -2.1, 1.5, 4.0], "RPBE": [0.16, 0.16, 13.0, 13.1, 13.1], "log10_prefactor": 19.4}], "Al(CH3CH(CH2)CH3)3*": [{"step": "Al(CH3CH(CH2)CH3)3* → Al(CH3CH(CH2)CH3)2* + CH3CH(CH2)CH3*", "values": "as above"}, {"step": "Al(CH3CH(CH2)CH3)3* + Co(tmeda)Cl2* → Al(CH3CH(CH2)CH3)3Cl* + Co(tmeda)Cl*", "values": "as above"}, {"step": "Al(CH3CH(CH2)CH3)3* → Al(CH3CH(CH2)CH3)3(g)", "rev-vdW-DF2": [1.84, 1.84, -0.7, 2.8, 5.2], "r²SCAN+rVV10": [2.13, 2.13, -3.8, 0.2, 3.0], "optB88-vdW": [1.87, 1.87, -1.0, 2.5, 5.0], "RPBE": [-0.48, 0.0, 13.0, 13.1, 13.1], "log10_prefactor": 18.9}], "tmeda*": [{"step": "tmeda* → CH3N(CH3)CH2CHN(CH3)CH3* + H*", "rev-vdW-DF2": [-0.57, 0.58, 8.5, 9.4, 10.0], "r²SCAN+rVV10": [-0.8, 0.34, 11.0, 11.4, 11.7], "optB88-vdW": [-0.39, 6.9, 8.0, 8.8], "RPBE": [-0.23, 7.0, 8.1, 8.9], "bonds_at_the_saddle": "C–H 1.69 Å", "log10_prefactor": 14.5}, {"step": "tmeda* → CH3N(CH2)CH2CH2N(CH3)CH3* + H*", "rev-vdW-DF2": [-0.42, 0.62, 7.5, 8.4, 9.1], "r²SCAN+rVV10": [-0.71, 0.55, 8.3, 9.1, 9.7], "optB88-vdW": [-0.19, 0.75, 6.2, 7.3, 8.2], "RPBE": [-0.19, 0.8, 5.7, 6.9, 7.8], "bonds_at_the_saddle": "C–H 1.46 Å", "log10_prefactor": 13.9}, {"step": "tmeda* → tmeda(g)", "values": "as above"}], "CH3CH(CH2)CH3*": [{"step": "CH3CH(CH2)CH3* → CH3C(CH2)CH3* + H*", "values": "as above"}, {"step": "CH3CH(CH2)CH3* → CH3CH(CH)CH3* + H*", "rev-vdW-DF2": [-0.47, 0.25, 11.0, 11.3, 11.6], "r²SCAN+rVV10": [-0.59, 0.3, 10.5, 11.0, 11.3], "optB88-vdW": [-0.38, 0.29, 10.6, 11.0, 11.4], "RPBE": [-0.39, 0.28, 10.7, 11.1, 11.4], "bonds_at_the_saddle": "C–H 1.65 Å", "log10_prefactor": 13.6}]}, "the_precursor_alone": {"about": "One dose and purge of the precursor on the clean face at 400 °C, in rev-vdW-DF2's simulation.", "gases_given_off_less_taken_up_per_nm2": {"H2(g)": 17, "HCN(g)": 4.3, "Co(tmeda)Cl2(g)": -2.4, "tmeda(g)": 0.057, "C2H4(g)": 0.014, "AlCl3(g)": 0.0076}, "left_on_each_nm2": {"AlCl*": 4.8, "C2*": 4.2, "CCNC*": 0.42, "Co*": 0.3}, "one_of_its_routes": "2 CoAl(s) + Co(tmeda)Cl2(g) → 3 Co(s) + 2 AlCl* + 2 HCN(g) + 7 H2(g) + 2 C2*", "steps": [{"step": "Co(tmeda)Cl2(g) → Co(tmeda)Cl2*", "values": "as above"}, {"step": "Co(tmeda)Cl2* → Co(tmeda)Cl* + Cl*", "values": "as above"}, {"step": "Co(tmeda)Cl* → Co(tmeda)* + Cl*", "values": "as above"}, {"step": "Co(tmeda)* → Co(CH3N(CH2)CH2CH2N(CH3)CH3)* + H*", "rev-vdW-DF2": [-0.01, 0.91, 4.5, 5.9, 6.9], "r²SCAN+rVV10": [0.87, 4.9, 6.2, 7.2], "optB88-vdW": [0.17, 1.02, 3.3, 4.9, 6.1], "RPBE": [0.4, 1.17, 1.7, 3.6, 5.0], "bonds_at_the_saddle": "C–H 1.49 Å", "log10_prefactor": 13.9}, {"step": "Co(CH3N(CH2)CH2CH2N(CH3)CH3)* → Co* + CH3N(CH2)CH2CH2N(CH3)CH3*", "note": "Its top is the highest of several saddles.", "rev-vdW-DF2": [0.44, 1.47, -1.9, 0.8, 2.8], "r²SCAN+rVV10": [1.78, -5.2, -1.9, 0.4], "optB88-vdW": [0.48, 1.42, -1.4, 1.3, 3.1], "RPBE": [0.57, 1.3, -0.1, 2.3, 4.0], "bonds_at_the_saddle": "Co–N 3.58 Å", "log10_prefactor": 13.7}, {"step": "CH3N(CH2)CH2CH2N(CH3)CH3* → CH3N(CH)CH2CH2N(CH3)CH3* + H*", "rev-vdW-DF2": [-0.47, 0.24, 11.5, 11.8, 12.0], "r²SCAN+rVV10": [-0.5, 0.27, 11.3, 11.6, 11.9], "optB88-vdW": [-0.42, 0.28, 11.1, 11.5, 11.8], "RPBE": [-0.61, 0.29, 11.0, 11.4, 11.7], "bonds_at_the_saddle": "C–H 1.64 Å", "log10_prefactor": 14.0}, {"step": "CH3N(CH)CH2CH2N(CH3)CH3* → CH3N(CH)CH2CH2N(CH2)CH3* + H*", "rev-vdW-DF2": [-0.24, 0.91, 3.5, 5.0, 6.0], "r²SCAN+rVV10": [-0.45, 0.71, 5.6, 6.7, 7.5], "optB88-vdW": [-0.08, 1.06, 1.9, 3.6, 4.8], "RPBE": [0.36, 1.34, -1.1, 1.2, 2.7], "bonds_at_the_saddle": "C–H 1.50 Å", "log10_prefactor": 12.9}, {"step": "CH3N(CH)CH2CH2N(CH2)CH3* → CH3N(C)CH2CH2N(CH2)CH3* + H*", "rev-vdW-DF2": [-1.38, 11.8, 12.2, 12.5], "r²SCAN+rVV10": [-1.43, 0.29, 11.5, 12.0, 12.3], "optB88-vdW": [-1.35, 11.8, 12.3, 12.6], "RPBE": [-1.53, 0.12, 13.0, 13.1, 13.1], "bonds_at_the_saddle": "C–H 1.43 Å", "log10_prefactor": 14.5}, {"step": "CH3N(C)CH2CH2N(CH2)CH3* → CH3N(C)CH2CH2N(CH)CH3* + H*", "rev-vdW-DF2": [-0.37, 0.23, 11.7, 12.0, 12.2], "r²SCAN+rVV10": [-0.35, 0.24, 11.5, 11.8, 12.1], "optB88-vdW": [-0.35, 11.3, 11.7, 11.9], "RPBE": [-0.35, 0.27, 11.3, 11.6, 11.9], "bonds_at_the_saddle": "C–H 1.64 Å", "log10_prefactor": 14.0}, {"step": "CH3N(C)CH2CH2N(CH)CH3* → CH3N(C)CH2CH2N(C)CH3* + H*", "note": "Its lowest proposed path had no saddle. Any further barrier is the height of a pose on that path over the lowest one.", "rev-vdW-DF2": [-0.89, 0.01, 13.0, 13.1, 13.1], "r²SCAN+rVV10": [-1.06, 0.0, 13.0, 13.1, 13.1], "optB88-vdW": [-0.82, 0.09, 13.0, 13.1, 13.1], "RPBE": [-0.97, 0.0, 13.0, 13.1, 13.1], "log10_prefactor": 13.2}, {"step": "CH3N(C)CH2CH2N(C)CH3* → CH3N(C)CH2CH2N(C)CH2* + H*", "rev-vdW-DF2": [0.36, 1.29, 0.7, 2.8, 4.4], "r²SCAN+rVV10": [0.3, 1.26, 1.0, 3.1, 4.6], "optB88-vdW": [0.45, 1.4, -0.4, 1.9, 3.6], "RPBE": [0.57, 1.51, -1.6, 1.0, 2.8], "bonds_at_the_saddle": "C–H 1.46 Å", "log10_prefactor": 14.2}, {"step": "CH3N(C)CH2CH2N(C)CH2* → CH3N(C)CH2CH2NC* + CH2*", "rev-vdW-DF2": [-0.48, 0.84, 4.9, 6.3, 7.4], "r²SCAN+rVV10": [-0.69, 0.89, 4.4, 5.9, 7.0], "optB88-vdW": [-0.47, 0.83, 5.0, 6.4, 7.4], "RPBE": [-0.67, 0.75, 5.9, 7.2, 8.1], "bonds_at_the_saddle": "N–C 2.00 Å", "log10_prefactor": 13.7}, {"step": "CH3N(C)CH2CH2NC* → CH3N(C)CH2CHNC* + H*", "rev-vdW-DF2": [0.01, 1.34, 1.1, 3.2, 4.7], "r²SCAN+rVV10": [0.01, 1.43, 0.1, 2.4, 4.1], "optB88-vdW": [0.11, 1.41, 0.3, 2.6, 4.2], "RPBE": [1.56, -1.3, 1.3, 3.1], "bonds_at_the_saddle": "C–H 1.72 Å", "log10_prefactor": 15.0}, {"step": "CH3N(C)CH2CHNC* → CH3N(C)CH2CH* + CN*", "rev-vdW-DF2": [-0.22, 0.88, 4.4, 5.9, 7.0], "r²SCAN+rVV10": [-0.53, 0.77, 5.5, 6.9, 7.8], "optB88-vdW": [0.92, 3.9, 5.5, 6.7], "RPBE": [-0.14, 1.03, 2.7, 4.5, 5.8], "bonds_at_the_saddle": "N–C 1.90 Å", "log10_prefactor": 13.6}, {"step": "CH3N(C)CH2CH* → CH3N(C)CH2C* + H*", "rev-vdW-DF2": [-0.66, 0.09, 12.8, 12.9, 13.0], "r²SCAN+rVV10": [-0.7, 0.12, 12.5, 12.6, 12.7], "optB88-vdW": [-0.65, 0.12, 12.6, 12.7, 12.8], "RPBE": [-0.65, 0.12, 12.5, 12.6, 12.7], "bonds_at_the_saddle": "C–H 1.54 Å", "log10_prefactor": 13.7}, {"step": "CH3N(C)CH2C* → CH3NC* + CH2C*", "rev-vdW-DF2": [-0.17, 1.04, 4.2, 6.0, 7.3], "r²SCAN+rVV10": [-0.31, 1.17, 2.8, 4.9, 6.3], "optB88-vdW": [-0.2, 0.95, 5.1, 6.8, 8.0], "RPBE": [-0.11, 0.98, 4.9, 6.6, 7.8], "bonds_at_the_saddle": "C–N 2.21 Å", "log10_prefactor": 15.2}, {"step": "CH3NC* → CH2NC* + H*", "rev-vdW-DF2": [0.14, 1.6, 3.4, 4.7], "r²SCAN+rVV10": [1.17, 1.3, 3.1, 4.5], "optB88-vdW": [0.17, 1.2, 0.9, 2.9, 4.2], "RPBE": [0.1, 1.34, -0.5, 1.6, 3.2], "bonds_at_the_saddle": "C–H 1.70 Å", "log10_prefactor": 13.5}, {"step": "CH2NC* → CN* + CH2*", "rev-vdW-DF2": [-0.41, 5.7, 6.9, 7.7], "r²SCAN+rVV10": [-0.77, 0.57, 6.8, 7.8, 8.5], "optB88-vdW": [-0.32, 5.2, 6.4, 7.3], "RPBE": [-0.07, 0.87, 3.6, 5.2, 6.2], "bonds_at_the_saddle": "N–C 1.79 Å", "log10_prefactor": 12.8}, {"step": "CH2C* → CHC* + H*", "rev-vdW-DF2": [-0.02, 0.9, 5.2, 6.7, 7.7], "r²SCAN+rVV10": [-0.06, 0.91, 5.2, 6.6, 7.7], "optB88-vdW": [0.0, 0.95, 4.7, 6.3, 7.4], "RPBE": [0.16, 0.97, 4.5, 6.1, 7.2], "bonds_at_the_saddle": "C–H 1.48 Å", "log10_prefactor": 14.6}, {"step": "CHC* → C2* + H*", "rev-vdW-DF2": [0.28, 1.3, 0.7, 2.9, 4.5], "r²SCAN+rVV10": [0.32, 1.34, 0.3, 2.6, 4.2], "optB88-vdW": [0.27, 1.33, 0.4, 2.6, 4.2], "RPBE": [0.35, 1.34, 0.2, 2.5, 4.1], "bonds_at_the_saddle": "C–H 1.62 Å", "log10_prefactor": 14.3}, {"step": "CH2* → CH* + H*", "times": "2", "rev-vdW-DF2": [-0.65, 0.05, 12.9, 12.9, 12.9], "r²SCAN+rVV10": [-0.65, 0.06, 12.8, 12.8, 12.9], "optB88-vdW": [-0.65, 0.06, 12.7, 12.8, 12.8], "RPBE": [-0.62, 0.06, 12.8, 12.8, 12.9], "bonds_at_the_saddle": "C–H 1.50 Å", "log10_prefactor": 13.3}, {"step": "CH* → C* + H*", "times": "2", "rev-vdW-DF2": [-0.14, 0.9, 4.3, 5.9, 6.9], "r²SCAN+rVV10": [-0.25, 0.85, 4.9, 6.3, 7.3], "optB88-vdW": [-0.1, 0.95, 3.8, 5.4, 6.6], "RPBE": [0.11, 1.8, 3.8, 5.2], "bonds_at_the_saddle": "C–H 1.53 Å", "log10_prefactor": 13.8}, {"step": "CN* + H* → HCN*", "times": "2", "rev-vdW-DF2": [0.03, 1.0, 2.5, 4.3, 5.7], "r²SCAN+rVV10": [0.03, 1.07, 1.7, 3.7, 5.1], "optB88-vdW": [0.02, 1.03, 2.2, 4.1, 5.4], "RPBE": [0.11, 0.99, 2.5, 4.4, 5.7], "bonds_at_the_saddle": "C–H 1.41 Å", "log10_prefactor": 13.1}, {"step": "HCN* → HCN(g)", "times": "2", "rev-vdW-DF2": [2.29, 2.29, -6.8, -2.6, 0.3], "r²SCAN+rVV10": [2.67, 2.67, -10.8, -5.9, -2.5], "optB88-vdW": [2.17, 2.17, -5.5, -1.6, 1.2], "RPBE": [1.47, 1.47, 1.9, 4.6, 6.4], "log10_prefactor": 17.5}, {"step": "2 C* → C2*", "rev-vdW-DF2": [0.5, 1.68, -4.3, -1.2, 1.0], "r²SCAN+rVV10": [0.77, 1.94, -7.0, -3.5, -1.0], "optB88-vdW": [0.38, 1.67, -4.2, -1.1, 1.1], "RPBE": [0.2, 1.73, -4.9, -1.7, 0.6], "bonds_at_the_saddle": "C–C 2.00 Å", "log10_prefactor": 13.6}, {"step": "2 H* → H2*, with no saddle by assumption", "times": "7", "values": "as above"}, {"step": "H2* → H2(g)", "times": "7", "values": "as above"}, {"step": "Co* → Co(s)", "values": "as above"}, {"step": "CoAl(s) → Co(s) + Al*", "times": "2", "values": "as above"}, {"step": "Al* + Cl* → AlCl*", "times": "2", "values": "as above"}]}, "by_thermodynamics": {"about": "Each reactant's most favourable overall reaction by itself or with the film, whatever its rate, among the calculated solids and this network's gases, by rev-vdW-DF2's free energy at 300 °C.", "Co(tmeda)Cl2": {"reaction": "8/3 CoAl(s) + Co(tmeda)Cl2(g) → 2/3 AlCl3(s) + 2 AlN(s) + 11/3 Co(s) + 2 C(s) + 4 CH4(g)", "electronic energy, and free energy at 200, 300 and 400 °C with each gas at 1 bar, in eV": {"rev-vdW-DF2": [-7.32, -9.41, -9.76, -10.1], "r²SCAN+rVV10": [-7.57, -9.66, -10.01, -10.35], "optB88-vdW": [-7.86, -9.95, -10.3, -10.64], "RPBE": [-6.34, -8.43, -8.78, -9.12]}, "agreement": "The functionals agree on the sign at 300 °C, where they differ by up to 1.52 eV, or 16% of its mean size."}, "Al(CH3CH(CH2)CH3)3": {"reaction": "Al(CH3CH(CH2)CH3)3(g) → 1/4 Al4C3(s) + 9/2 C(s) + 27/4 CH4(g)", "electronic energy, and free energy at 200, 300 and 400 °C with each gas at 1 bar, in eV": {"rev-vdW-DF2": [-2.94, -6.81, -7.52, -8.21], "r²SCAN+rVV10": [-3.08, -6.95, -7.65, -8.34], "optB88-vdW": [-2.96, -6.83, -7.54, -8.23], "RPBE": [-3.07, -6.94, -7.64, -8.34]}, "agreement": "The functionals agree on the sign at 300 °C, where they differ by up to 0.13 eV, or 2% of its mean size."}}, "decomposition_in_the_gas": {"method": "Single points in Gaussian bases in our DFT code, on PBE0-D3(BJ) structures, for the single steps that a search with the learned potential OrbMol-v2 found likeliest. Saddles have transition-state theory's rates, and bonds that break without one a ceiling, from rejoining at every collision. The rates are for 10 Pa of the vapour in 100 Pa of N2, and are forward ones alone, so less is lost where the products rejoin. Surfaces, chains and routes of several steps aren't counted, and can be far faster. Against 5 measured rates of silanes' and aluminium alkyls' eliminations at high pressure, the rates were off by a mean factor of 18.1 in ωB97M-V, 19.8 in PBE0-D3(BJ) and 86.0 in r²SCAN-D4. As free-energy barriers, in ωB97M-V, 8 differences between them of over 0.2 eV (0.68 on average) were 29% off, and 100% had the right sign. So ωB97M-V missed our pass mark (tenfold, with differences under 50% off and 85% right in sign). No transition metal's rate was checked, nor the slowing at low pressure. These rates aren't in the simulation.", "Co(tmeda)Cl2": {"fastest_at_400_°C": "Co(tmeda)Cl2 → CoCl2 + tmeda", "doubts": ["Some of these results are doubtful; see the notes after them."], "log10 of a ceiling on the calculated channels' forward rate per second at 200, 300 and 400 °C": {"ωB97M-V": [-4.8, -0.8, 2.1], "PBE0-D3(BJ)": [-4.5, -0.5, 2.3], "r²SCAN-D4": [-4.4, -0.4, 2.4], "ωB97M(2)": [-6.2, -1.9, 1.1], "CCSD(T)": [-8.2, -3.5, -0.3]}, "notes_on_the_results": {"doubts": ["ωB97M-V's energy of Co(tmeda)Cl2 → CoCl2 + tmeda is 30 kJ/mol below CCSD(T)'s 259 (both electronic), so the main value is unsure."]}}, "Al(CH3CH(CH2)CH3)3": {"fastest_at_400_°C": "Al(CH3CH(CH2)CH3)3 → AlH(CH3CH(CH2)CH3)2 + CH3C(CH2)CH3", "doubts": ["Some of these results are doubtful; see the notes after them."], "log10 of the calculated channels' forward rate per second at 200, 300 and 400 °C": {"ωB97M-V": [1.4, 3.6, 5.1], "PBE0-D3(BJ)": [2.2, 4.3, 5.7], "r²SCAN-D4": [3.6, 5.4, 6.4], "ωB97M(2)": [1.1, 3.3, 4.9], "CCSD(T)": [1.1, 3.3, 4.9]}, "notes_on_the_results": {"doubts": ["This molecule is one of the check's. At 140 °C and high pressure, ωB97M-V's rate for single molecules is 280 times too fast."]}}}}, "simulated_growth": {"about": "Simulated every 25 °C. Growth is the metal's atoms a nm² in the last cycle, and counts from 0.15. It's unlimited, as in chemical vapour deposition, if it's over 30 or if a dose of the precursor by itself still deposits over a quarter as much after 200 to 1,900 s of it, on the shared steps, which lack any traps or routes that this cycle's add. That deposit may then still be changing, by tenfold or more. What one reactant deposits otherwise is named at about that share, and etching is a net loss of the metal. Such rates assume an endless supply of gas. Self-limited growth needn't be saturated, since the cycle may clear the residues that stop a reactant by itself. A window is where growth is self-limited, the metal's share of the deposit is within 9 at.% of the film's, the precursor doesn't go on depositing with its residues, and no foreign solid is named. One is named only if it's favoured at the end of every dose (in unlimited growth, of the precursor's), among the elements and the incomplete set of compounds, nearly all binary, that were calculated. The face also has to hold over one atom a nm² of each of its foreign elements, even if only in whole ligands, so a solid may be favoured within a window too. Of several, the one that gains most for each of its atoms is named, though another may be more stable. All four functionals put every checked deposition from a halide, a carbonyl or RuO4 too far uphill, by about half of its enthalpy's mean size, so a lack of growth, or etching, may be false even where they agree.", "doubt": "The precursor's carbon has no sink in the model's main runs, so any that stays shuts the face, and limits the growth by assumption. A lack of deposition by the precursor alone, or a window's upper end, is therefore no sign that it's stable. In the other limit, if its carbon can also become graphite with no barrier, which may be too easy, the precursor alone first goes on depositing at 500 °C in rev-vdW-DF2. Only bare C atoms and chains become graphite, so any other fragments can jam the face, and delay that by over 100 K.", "rev-vdW-DF2": {"outcomes": {"50 to 650 °C": "no growth of CoAl, with solid C favoured"}, "°C": [100, 150, 200, 250, 300, 350, 400], "Co in a cycle": [0, 0.0057, 0, 0, 0, 0, 0], "Al in a cycle": [0, 0.0059, 0, 0, 0, 0, 0], "Co from the precursor alone, with no sink for its carbon": [0, 0, 0.022, 0, 0, 0, 0], "Co from the precursor alone, if its residues can form solids, and its carbon graphite, with no barrier": [0, 0, 0.0055, 0.0067, 0, 0, 0], "still_changing_in_the_last_cycle": "175 °C", "C left in broken ligands by its first dose": [13, 13, 13, 11, 12, 11, 9.6], "at_400_°C_where_the_cycles_give_no_growth": {"left_on_each_nm2": {"Al(CH3CH(CH2)CH3)*": 0.6, "Co*": 0.3}, "most_limiting_step": "AlCl* → Al* + Cl*, in the dose and purge of Al(CH3CH(CH2)CH3)3. Its barrier on the bare face is 0.98 eV. Made ten times faster both ways, it raises the growth a few cycles later from 1.9e-06 to 1.1e-05, the most of 29 tried that pile up no residue. Over the last 20 of 200 more cycles the mean growth is 2.4e-06 with that haste, and 7.5e-07 without."}}, "r²SCAN+rVV10": {"outcomes": {"50 to 650 °C": "no growth of CoAl, with solid C favoured"}, "°C": [100, 150, 200, 250, 300, 350, 400], "Co in a cycle": [0, 0, 0, 0.0081, 0, 0, 0], "Al in a cycle": [0, 0.009, 0, 0, 0], "Co from the precursor alone, with no sink for its carbon": [0, 0, 0, 0.0057, 0.013, 0, 0], "Co from the precursor alone, if its residues can form solids, and its carbon graphite, with no barrier": [0, 0, 0, 0.0057, 0.018, 0.026, 0.0052], "still_changing_in_the_last_cycle": "225 to 275 °C", "C left in broken ligands by its first dose": [13, 13, 13, 13, 13, 11, 9.8], "at_400_°C_where_the_cycles_give_no_growth": {"most_limiting_step": "The face is still slowly filling with C, of which the doses remove less than they bring."}}, "optB88-vdW": {"outcomes": {"50 to 650 °C": "no growth of CoAl, with solid C favoured"}, "°C": [100, 150, 200, 250, 300, 350, 400], "Co in a cycle": [0, 0.0079, 0, 0, 0, 0, 0], "Al in a cycle": [0, 0.0081, 0, 0, 0, 0, 0], "Co from the precursor alone, with no sink for its carbon": [0, 0.0088, 0, 0, 0, 0, 0], "Co from the precursor alone, if its residues can form solids, and its carbon graphite, with no barrier": [0, 0.0092, 0, 0, 0, 0, 0], "still_changing_in_the_last_cycle": "150 °C", "C left in broken ligands by its first dose": [12, 12, 12, 12, 11, 9.9, 9.0], "at_400_°C_where_the_cycles_give_no_growth": {"left_on_each_nm2": {"AlCl*": 3.8, "Al(CH3CH(CH2)CH3)*": 0.98, "Co*": 0.37}, "most_limiting_step": "AlCl* → Al* + Cl*, in the dose and purge of Al(CH3CH(CH2)CH3)3. Its barrier on the bare face is 1.00 eV. Made ten times faster both ways, it raises the growth a few cycles later from 2.4e-06 to 1.1e-05, the most of 24 tried that pile up no residue. Over the last 20 of 200 more cycles the mean growth is 2.2e-06 with that haste, and 9.2e-07 without."}}, "RPBE": {"outcomes": {"50 to 650 °C": "no growth of CoAl, with solid C favoured"}, "°C": [100, 150, 200, 250, 300, 350, 400], "Co in a cycle": [0, 0, 0, 0.006, 0.0064, 0.0059, 0], "Al in a cycle": [-0.0093, -0.0068, -0.0086, 0, 0, 0, -0.0062], "Co from the precursor alone, with no sink for its carbon": [0, 0.012, 0, 0.0051, 0.0062, 0.0078, 0.0068], "Co from the precursor alone, if its residues can form solids, and its carbon graphite, with no barrier": [0, 0.012, 0.017, 0.017, 0, 0, 0.029], "still_changing_in_the_last_cycle": "525 to 650 °C", "where_the_film_loses_almost_only_Al,_which_can't_last": "50 to 100 °C", "C left in broken ligands by its first dose": [0.23, 0.32, 0.8, 0.96, 0.78, 0.63, 0.53], "at_400_°C_where_the_cycles_give_no_growth": {"left_on_each_nm2": {"Co*": 1.7, "CCC*": 1.6, "C*": 1.2, "C2*": 0.18}, "most_limiting_step": "The face is still slowly filling with C, of which the doses remove less than they bring."}}, "rev-vdW-DF2, if every adsorbate crowds every other": {"50 to 650 °C": "no growth of CoAl, with solid C favoured"}, "rev-vdW-DF2, if a metal atom can join or leave the film with one halogen, as at a kink": {"50 to 650 °C": "no growth of CoAl, with solid C favoured"}}, "one_simulated_cycle": {"about": "Cycle 100 of rev-vdW-DF2's simulation at 400 °C, on each nm². Only the largest amounts are given.", "doses": [{"dose": "Co(tmeda)Cl2", "gases_given_off_less_taken_up": {}, "left_after_its_purge": {"CCC*": 5.4, "AlCl*": 4.5, "Al(CH3CH(CH2)CH3)*": 0.6, "Co*": 0.3}, "change_in_solids": {}}, {"dose": "Al(CH3CH(CH2)CH3)3", "gases_given_off_less_taken_up": {}, "left_after_its_purge": {"CCC*": 5.4, "AlCl*": 4.5, "Al(CH3CH(CH2)CH3)*": 0.6, "Co*": 0.3}, "change_in_solids": {}}]}, "simulated_window_up_to_400_°C": {"rev-vdW-DF2": "none", "r²SCAN+rVV10": "none", "optB88-vdW": "none", "RPBE": "none", "agreement": "No functional has one.", "rev-vdW-DF2, if every adsorbate crowds every other": "none", "rev-vdW-DF2, if a metal atom can join or leave the film with one halogen, as at a kink": "none"}}